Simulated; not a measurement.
{"formula": "CsCuHgS2", "space_group": "P2/c", "property": "band gap", "method": {"name": "HSE06, without phonons or spin–orbit coupling, but for the values that name the coupling", "program": "dft", "known_error": "In our tests on 80 compounds of Cu or Ag, HSE06 missed the measured gap by 0.35 eV on average, and was usually too narrow."}, "notes": ["The change that spin–orbit coupling makes to the gap is from HSE06 made self-consistent with it.", "Coordinates of k are in the reciprocal axes of the conventional cell."], "values": {"band_gap_eV": 2.6, "gap_type": "indirect", "valence_top_at": "zone-boundary point k = (0, 0.5, 0)", "conduction_bottom_at": "Γ", "least_direct_gap_eV": 3.02, "least_direct_gap_at": "zone-boundary point k = (0, 0.5, 0)", "band_gap_with_spin_orbit_eV": 2.59, "least_direct_gap_with_spin_orbit_eV": 3.01}, "structure": {"cell": {"a": 7.815, "b": 5.762, "c": 6.54, "beta": 115.83}, "sites": [["Cs", "2e", 0, 0.2553, 0.25], ["Cu", "2b", 0.5, 0.5, 0], ["Hg", "2f", 0.5, 0.939, 0.25], ["S", "4g", 0.2868, 0.2367, 0.9133]], "relaxed_in": "r²SCAN+rVV10", "starting_structure": "a calculated one from the Alexandria database"}, "ground_state": {"method": "r²SCAN+rVV10", "program": "dft", "energy_above_hull_meV_per_atom": 47, "band_gap_eV": 1.82, "band_gap_with_spin_orbit_eV": 1.81, "magnetic_order": "none"}, "run_times": {"this_property": ["HSE06 single point with band energies, 2 runs (10 atoms): 14 s (20 k-points, bands at 1 k-point) and 32 s (36 k-points, bands at 9 k-points) on 16 vCPUs (Intel Xeon).", "HSE06+SOC single point with band energies (10 atoms, 20 k-points, bands at 1 k-point): 1.7 min on 16 vCPUs (Intel Xeon).", "Together these used 39 vCPU-minutes."]}}